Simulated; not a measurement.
{"formula": "Fe3N", "space_group": "C222_1", "property": "vacancy", "of": {"defect": "Fe vacancy", "site": ["Fe", "4a", 0.1586, 0, 0], "charge": 0}, "method": {"name": "r²SCAN supercell, relaxed in a fixed cell", "program": "dft", "known_error": "In 25 pure metals the vacancy's energy was 0.3 eV from the measured one on average and up to 1.1 eV off; no alloy or metallic compound was checked, and of magnetic compounds only two oxides, whose O vacancies were 0.3 and 0.9 eV too high."}, "notes": ["It is in an antiferromagnetic supercell of 64 atoms that repeats every 9.3 Å.", "In the compound the chemical potential of Fe is at most its element's, and wherever it is lower, the vacancy costs less by as much.", "An element's sites are numbered in the order in which the structure lists them.", "The remaining notes are on the crystal's structure and ground state.", "r²SCAN can give a metal moments that are too large, or that the real one lacks, and can choose the wrong order."], "caution": "The crystal's structure or ground state is in some doubt; see the notes after the results.", "structure": {"cell": {"a": 4.788, "b": 8.028, "c": 4.36}, "sites": [["Fe", "4a", 0.1586, 0, 0], ["Fe", "8c", 0.1557, 0.347, 0.0137], ["N", "4b", 0, 0.8214, 0.25]], "relaxed_in": "r²SCAN", "starting_structure": "a measured one from the Crystallography Open Database"}, "values": {"formation_energy_with_its_atom_put_in_its_element_eV": 0.76, "the_same_with_no_atom_moved_eV": 1.01, "element_as": "ferromagnetic bcc Fe (space group Im-3m)", "change_of_net_moment_muB": 2.9}, "ground_state": {"method": "r²SCAN", "program": "dft", "energy_above_hull_meV_per_atom": 76, "magnetic_order": "antiferromagnetic"}, "notes_on_the_results": {"notes": ["Of the sites that DFT relaxed, the cheapest is Fe1.", "Relaxing moves the nearest atoms: 2 N by 0.01 Å inwards.", "A learned potential (PET-OMat) gave DFT its first guesses, and found no other low minimum by pushing the atoms around this vacancy. Also relaxed: Fe2, 0.13 eV higher (its largest move is Fe's 0.16 Å).", "The remaining notes are on the crystal's structure and ground state.", "The crystal's relaxation began in space group P6_322 with 8 atoms in the primitive cell, and didn't keep that symmetry.", "Against the structure on which the magnetic orders were first compared, the lowest one's relaxation strains the crystal by up to 2.3% and shifts atoms by up to 0.10 Å."]}, "run_times": {"this_property": ["The learned potential PET-OMat, relaxations of a supercell with a vacancy (63 atoms, 2 defect positions): 36 s on 16 vCPUs (AMD EPYC).", "r²SCAN relaxation in a fixed cell, 3 runs (3×3×3 k-mesh, spin-polarised): from 92 s (63 atoms, 6 steps) to 4.0 min (63 atoms, 8 steps) on 16 vCPUs (AMD EPYC), summing to 7.4 min.", "r²SCAN single point, 5 runs (spin-polarised): from 36 s (16 atoms, 864 k-points) to 11 min (63 atoms, 6×6×6 k-mesh) on 16 vCPUs (AMD EPYC), summing to 21 min.", "r²SCAN single point (16 atoms, 108 k-points, spin-polarised): 22 s on 4 vCPUs (AMD EPYC).", "Together these used 7.8 vCPU-hours.", "Its runs, timed or not, include those on the perfect crystal, but not any shared ones behind its element's energy."]}}